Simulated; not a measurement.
{"material": "P6₃/mmc Cr₂AlC(0001) on Pm-3m BaMoO₃(111)", "family": "joints between two conductors", "design": {"substrate": "BaMoO3", "film": "Cr2AlC", "fit": 1}, "method": "One abrupt interface between two stoichiometric slabs in vacuum, at 0 K, with the film strained to the substrate. Indices are on the axes of each space group's standard setting. Each crystal was relaxed beforehand in r²SCAN+rVV10 in VASP. The learned potential PET-MAD ranked its faces and endings, and with D3 chose the arrangement, and but for magnetic metals and some other magnets set the film's thinning and inner displacements and each slab's far face, which DFT holds as they are. r²SCAN+rVV10 in our DFT code (PAW, 480 eV, dipole correction) relaxed up to 6 Å on each side of the interface, and the same atoms of each slab alone, for up to three pairs of endings. The values are those of the pair with the highest work of separation less the cost of its two cuts, which is the potential's less what the bare slabs gain in DFT.", "check_against_measurements": {"summary": "The works were compared with published values for 30 pairs. The 6 pairs of solid elements, whose values rest on estimated surface energies, were 0.27 J/m² off (root mean square), but the 24 of a metal on a carbide, nitride or boride, mostly measured as liquid drops and then raised by 28% (the median by which the solid metals' calculated surface energies exceed their liquids' measured surface tensions), were 1.3 J/m² too high on average, and their differences hardly beat predicting none (1.15 against 1.26 J/m²). The work functions of 41 faces, nearly all of elements, were 0.31 eV off, and 0.11 eV too low on average. Works between other compounds, and the distance, are unchecked. About a fifth of the library was added after this comparison: most of its magnets, ordered alloys and semimetals, every crystal of over 24 atoms, and those with Pr, Nd or a noble gas.", "properties": {"work of separation": {"bar": "missed, with an error in a change of 1.18 J/m², against a bar of 0.45 and 1.44 for predicting no change", "least_change_taken_as_resolved": "1.45 J/m²"}, "contact potential": {"bar": "missed, with an error in a change of 0.41 eV, against a bar of 0.30 and 0.82 for predicting no change", "least_change_taken_as_resolved": "0.45 eV"}}}, "warnings": ["Cr₂AlC is taken to have no magnetic order, and so has no spin here, whether or not r²SCAN would give it a moment.", "Nothing tests how far the two crystals would react in time, or whether this interface could be grown. Other faces, endings or oxygen contents can give very different values."], "substrate": {"formula": "BaMoO3", "space_group": "Pm-3m", "lattice_lengths_A": [4.03, 4.03, 4.03], "face": "(111)", "cells_in_the_ending": 1, "outer_planes_before_relaxing": "Mo, BaO₃ at 1.2 Å, Mo at 2.3 Å", "on_the_relaxed_bare_face": "each element's outermost atom lies at a depth of 0.0 Å for Mo, 0.6 Å for O and 0.9 Å for Ba", "bare_work_function_eV": 4.0}, "film": {"formula": "Cr2AlC", "space_group": "P6_3/mmc", "lattice_lengths_A": [2.824, 2.824, 12.603], "face": "(0001)", "cells_in_the_ending": 1, "outer_planes_before_relaxing": "Cr, C at 1.1 Å, Cr at 2.1 Å", "on_the_relaxed_bare_face": "each element's outermost atom lies at a depth of 0.0 Å for Cr, 1.0 Å for C and 4.2 Å for Al", "note": "The lattice lengths are the unstrained crystal's, and the bare levels the strained film's.", "bare_work_function_eV": 4.7}, "fit": "4 cells of Cr₂AlC(0001) on 1 of BaMoO₃(111), with [2-1-10] along [10-1], in 28.1 Å² and 57 atoms; the film is strained by +0.9% and +0.9% in the plane and −0.8% along its normal", "values": {"work_of_separation_J_per_m2": 3.37, "shortest_distance_across_A": 2.48, "contact_potential_eV": 0.7}, "standard_errors": {}, "definitions": {"work_of_separation_J_per_m2": "The energy to part the interface into two relaxed slabs, with the film still strained.", "shortest_distance_across_A": "The shortest distance between an atom of the substrate and one of the film.", "contact_potential_eV": "The film's work function less the substrate's, on the bare faces that join."}, "search": ["the learned potential PET-MAD, with D3's dispersion, relaxed 64 placings of 4 pairs of endings, and has a work of separation of 3.22 J/m² for this one", "BaMoO₃ ends, before relaxing and in one cell of its face, in Mo, BaO₃ at 1.2 Å, Mo at 2.3 Å", "Cr₂AlC ends, before relaxing and in one cell of its face, in Cr, C at 1.1 Å, Cr at 2.1 Å"], "other_endings": ["in the same DFT with Cr₂AlC ending in Al, Cr at 2.1 Å, which ranks 0.53 J/m² behind: contact potential +0.50 eV and work of separation 2.77 J/m², with a bare work function of 4.50 eV for Cr₂AlC and Al–Mo nearest across (its joined cell's furthest atom, of Mo, moved 0.13 Å)", "in the same DFT with BaMoO₃ ending in BaO₃, Mo at 1.2 Å, BaO₃ at 2.3 Å, which ranks 1.19 J/m² behind: contact potential +2.54 eV and work of separation 2.18 J/m², with a bare work function of 2.16 eV for BaMoO₃ and Cr–O nearest across (its joined cell's furthest atom, of Ba, moved 0.25 Å)"], "bonding": "shortest distance across 2.48 Å (Cr–Mo, the film's atom first); contacts within 1.17 times their covalent radii and 0.7 Å of both atoms' shortest: Cr–Mo 10.7 per nm² at 2.48–2.49 Å, Cr–Ba 3.6 per nm² at 3.23 Å", "structure": {"cell_A": [[5.699, 0.0, 0.0], [-2.85, 4.936, 0.0], [0.0, 0.0, 38.4]], "symbols": "Ba O O O Mo Ba O O O Mo Ba O O O Mo Ba O O O Mo Ba O O O Mo Al Cr C Cr Al Cr C Cr Al Cr C Cr Al Cr C Cr Al Cr C Cr Al Cr C Cr Al Cr C Cr Al Cr C Cr", "substrate_atoms": 25, "positions_from_the_learned_potential_A": [[2.85, 1.65, 7.66], [-1.49, 4.15, 7.81], [0.0, 1.57, 7.81], [1.49, 4.15, 7.81], [5.7, 0.0, 8.68], [-0.0, 3.29, 9.92], [4.26, 0.83, 10.02], [2.85, 3.27, 10.02], [1.44, 0.83, 10.02], [2.85, 1.65, 11.18], [-0.0, 0.0, 12.32], [1.42, 2.47, 12.32], [2.85, 0.0, 12.32], [4.27, 2.47, 12.32], [-0.0, 3.29, 13.47], [2.85, 1.64, 14.65], [-1.42, 4.11, 14.63], [0.0, 1.65, 14.64], [1.42, 4.11, 14.63], [2.85, 4.93, 15.88], [-0.0, 3.28, 16.98], [4.29, 0.81, 16.89], [2.85, 3.31, 16.89], [1.4, 0.81, 16.89], [2.85, 1.64, 18.24], [-1.44, 4.11, 30.74], [2.84, 3.29, 28.58], [2.84, 4.93, 27.53], [-1.43, 4.11, 26.46], [2.84, 3.29, 24.37], [-1.47, 4.14, 22.26], [5.69, 0.01, 21.11], [2.84, 3.21, 20.14], [1.41, 4.11, 30.74], [-0.01, 3.29, 28.58], [-0.01, 4.93, 27.53], [1.42, 4.11, 26.46], [-0.01, 3.29, 24.37], [1.45, 4.14, 22.26], [-0.01, 4.93, 21.22], [-0.01, 3.3, 20.17], [-0.01, 1.65, 30.74], [4.27, 0.82, 28.58], [4.27, 2.47, 27.53], [-0.01, 1.64, 26.46], [4.27, 0.82, 24.37], [-0.01, 1.61, 22.26], [-1.42, 2.48, 21.22], [4.19, 0.87, 20.14], [2.84, 1.65, 30.74], [1.42, 0.82, 28.58], [1.42, 2.47, 27.53], [2.84, 1.64, 26.46], [1.41, 0.82, 24.37], [2.84, 1.65, 22.29], [1.4, 2.48, 21.22], [1.49, 0.87, 20.14]], "relaxed_positions_A": [[2.85, 1.65, 7.66], [-1.49, 4.15, 7.81], [0.0, 1.57, 7.81], [1.49, 4.15, 7.81], [5.7, 0.0, 8.68], [-0.0, 3.29, 9.92], [4.26, 0.83, 10.02], [2.85, 3.27, 10.02], [1.44, 0.83, 10.02], [2.85, 1.65, 11.18], [0.0, 0.0, 12.32], [1.42, 2.47, 12.32], [2.85, 0.0, 12.32], [4.27, 2.47, 12.32], [-0.0, 3.29, 13.45], [2.85, 1.64, 14.65], [-1.42, 4.11, 14.62], [0.0, 1.64, 14.63], [1.43, 4.11, 14.63], [2.85, 4.93, 15.87], [0.0, 3.29, 16.97], [4.3, 0.81, 16.89], [2.86, 3.31, 16.89], [1.41, 0.8, 16.89], [2.85, 1.64, 18.19], [-1.44, 4.12, 30.68], [2.84, 3.3, 28.51], [2.84, 4.94, 27.47], [-1.43, 4.12, 26.39], [2.84, 3.3, 24.33], [-1.46, 4.13, 22.24], [5.69, 0.01, 21.11], [2.84, 3.21, 20.13], [1.41, 4.12, 30.68], [-0.01, 3.3, 28.51], [-0.01, 4.94, 27.47], [1.41, 4.12, 26.39], [-0.01, 3.3, 24.32], [1.44, 4.13, 22.24], [-0.01, 4.94, 21.2], [-0.01, 3.3, 20.2], [-0.02, 1.66, 30.68], [4.26, 0.83, 28.51], [4.26, 2.48, 27.47], [-0.01, 1.65, 26.39], [4.27, 0.83, 24.33], [-0.01, 1.62, 22.24], [-1.44, 2.47, 21.2], [4.19, 0.87, 20.13], [2.83, 1.66, 30.68], [1.41, 0.83, 28.51], [1.41, 2.48, 27.47], [2.84, 1.65, 26.39], [1.41, 0.83, 24.33], [2.84, 1.65, 22.27], [1.42, 2.47, 21.2], [1.49, 0.88, 20.13]], "largest_force_eV_per_A": 0.047}, "run_times": ["structure search with the learned potential PET-MAD and D3 (57 atoms): 164 s on 16 vCPUs (AMD EPYC).", "r²SCAN+rVV10 relaxation of a slab in our DFT code, 7 runs (25 to 57 atoms): 32 to 193 s each on 16 vCPUs (AMD EPYC, Intel Xeon).", "r²SCAN+rVV10 single point of a slab in our DFT code, 7 runs (25 to 57 atoms): 50 to 231 s each on 16 vCPUs (Intel Xeon)."]}